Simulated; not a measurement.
{"formula": "Au4Zn4Sn", "space_group": "I4/m", "property": "band gap", "method": {"name": "HSE06, without phonons or spin–orbit coupling", "program": "dft", "known_error": "In our tests HSE06 closed several narrow gaps, of up to 0.3 eV, and an optical one of 0.75 eV. A zero can also be false where the real crystal has a lower symmetry."}, "values": {"band_gap_eV": 0.0, "band_gap_with_spin_orbit_eV": null}, "structure": {"cell": {"a": 8.241, "c": 4.645}, "sites": [["Au", "8h", 0.2715, 0.3822, 0], ["Zn", "8h", 0.0681, 0.64, 0], ["Sn", "2a", 0, 0, 0]], "relaxed_in": "r²SCAN", "starting_structure": "a calculated one from the Alexandria database"}, "ground_state": {"method": "r²SCAN", "program": "dft", "energy_above_hull_meV_per_atom": 124, "band_gap_eV": 0.0, "band_gap_with_spin_orbit_eV": 0.0, "magnetic_order": "none"}, "notes_on_the_results": {"notes": ["HSE06 with spin–orbit coupling wasn't run, since so plain a metal would have no gap with it either."]}, "run_times": {"this_property": ["HSE06 single point with band energies (9 atoms, 6×6×6 k-mesh, bands at 3 k-points): 61 s on 16 vCPUs (Intel Xeon)."]}}